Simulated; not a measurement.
{"formula": "SrTi2O5", "space_group": "C2", "property": "Seebeck coefficient against doping and temperature", "of": {"carriers": "holes"}, "method": {"name": "Boltzmann equation at a constant relaxation time, on HSE06's bands with spin–orbit coupling, as our own script fitted them to its levels and r²SCAN's", "program": "The DFT code and BoltzTraP2 26.3.1", "known_error": "In our only tests with gaps over 1 eV in r²SCAN, on three oxides and TiCoSb, whose gaps reach 2.2 eV, it fell short of all 14 measured coefficients, typically by a third. Our checks add no k-points between the lines that a note describes, so a value can occasionally be off by several times what they show, above all where many bands cross near an edge, as in a supercell."}, "notes": ["Each mass is that of one parabolic band with as many holes and the same conductivity or Seebeck coefficient.", "While one sign of carrier conducts, the coefficient depends on how the relaxation time changes with energy, and not on its length. The second set of values has scattering in proportion to the density of states, which in doped crystals missed measurements by more, nearly always falling short, and sometimes had the wrong sign.", "The highest power factor is sought among the dopings of 10¹⁷ to 10²¹ per cm³ that give the coefficient the carriers' own sign, and leave the Fermi level within 0.5 eV of the gap.", "Doping only moves the Fermi level in the static crystal's bands, which is crude at 10²¹ per cm³. Phonon drag and polarons are left out, and whether the crystal can be so doped or so heated isn't calculated.", "The remaining notes are on the crystal's structure and ground state.", "The gap in r²SCAN is typically 20 to 30% too narrow, by our tests."], "caution": "Some of these results are doubtful; see the notes after them.", "structure": {"cell": {"a": 16.694, "b": 3.867, "c": 9.293, "beta": 102.14}, "sites": [["Sr", "2a", 0, 0, 0], ["Sr", "4c", 0.1409, 0.0014, 0.5013], ["Ti", "4c", 0.0384, 0.5237, 0.7088], ["Ti", "4c", 0.162, 0.4955, 0.1957], ["Ti", "4c", 0.2068, 0.4926, 0.8715], ["O", "2b", 0, 0.4898, 0.5], ["O", "4c", 0.0356, 0.9899, 0.7093], ["O", "4c", 0.0512, 0.4913, 0.1911], ["O", "4c", 0.1095, 0.4956, 0.9291], ["O", "4c", 0.154, 0.4966, 0.6804], ["O", "4c", 0.1725, 0.9949, 0.1638], ["O", "4c", 0.202, 0.498, 0.3851], ["O", "4c", 0.2356, 0.9942, 0.8964]], "relaxed_in": "r²SCAN", "starting_structure": "a guess, made by putting other elements into another crystal's structure, and relaxing or resizing it with learned potentials"}, "values": {"net_doping_per_cm3": [1e+18, 1e+19, 1e+20, 1e+21], "seebeck_coefficient_microvolt_per_K": {"300 K": [688, 490, 291, 89], "600 K": [730, 531, 332, 126], "900 K": [750, 552, 353, 146]}, "seebeck_coefficient_with_scattering_by_density_of_states_microvolt_per_K": {"300 K": [721, 523, 326, 132], "600 K": [776, 577, 378, 168], "900 K": [789, 590, 391, 177]}, "seebeck_coefficient_by_axis_microvolt_per_K": {"best conducting": {"300 K": [697, 499, 300, 94], "600 K": [735, 537, 337, 129], "900 K": [754, 555, 356, 148]}, "second": {"300 K": [623, 424, 222, -6], "600 K": [651, 452, 252, 32], "900 K": [674, 475, 275, 69]}, "third": {"300 K": [null, null, null, null], "600 K": [null, null, null, null], "900 K": [null, null, null, null]}}, "conductivity_over_relaxation_time_1e18_per_ohm_m_s": {"300 K": [0.0061, 0.061, 0.61, 5.7], "600 K": [0.0059, 0.059, 0.59, 5.8], "900 K": [0.0058, 0.058, 0.58, 5.7]}, "conductivity_over_relaxation_time_by_axis_1e18_per_ohm_m_s": {"best conducting": {"300 K": [0.016, 0.16, 1.6, 16], "600 K": [0.016, 0.16, 1.6, 17], "900 K": [0.017, 0.17, 1.7, 17]}, "second": {"300 K": [0.0022, 0.021, 0.2, 0.83], "600 K": [0.0011, 0.011, 0.11, 0.58], "900 K": [0.00078, 0.0078, 0.075, 0.46]}, "third": {"300 K": [null, null, null, null], "600 K": [null, null, null, null], "900 K": [null, null, null, null]}}, "fermi_level_below_the_valence_band_top_eV": {"300 K": [-0.16, -0.1, -0.04, 0.06], "600 K": [-0.35, -0.23, -0.11, 0.05], "900 K": [-0.54, -0.37, -0.18, 0.04]}, "conductivity_mass_in_electron_masses": {"300 K": [4.6, 4.6, 4.6, 4.9], "600 K": [4.8, 4.8, 4.8, 4.9], "900 K": [4.9, 4.9, 4.9, 4.9]}, "seebeck_mass_in_electron_masses": {"300 K": [4.5, 4.5, 4.4, 3.1], "600 K": [3.1, 3.1, 3.1, 2.4], "900 K": [2.4, 2.4, 2.4, 2.0]}, "highest_power_factor_over_relaxation_time_1e10_W_per_m_K2_s": {"300 K": 6.9, "600 K": 10, "900 K": 13}, "doping_at_that_power_factor_per_cm3": {"300 K": 4e+20, "600 K": 5e+20, "900 K": 7e+20}, "seebeck_coefficient_at_that_power_factor_microvolt_per_K": {"300 K": 181, "600 K": 183, "900 K": 186}, "gap_of_these_bands_eV": 3.55}, "ground_state": {"method": "r²SCAN", "program": "dft", "energy_above_hull_meV_per_atom": 11, "magnetic_order": "none"}, "notes_on_the_results": {"notes": ["The bands are r²SCAN's, corrected by a fit to HSE06's own levels at 36 k-points. Near the edges the fit misses a point that is left out of it by about 4 meV, on average.", "The bands have a gap of 3.55 eV, against a gap of 2.46 eV in r²SCAN with spin–orbit coupling.", "Within 0.3 eV of their top, the valence bands have maxima at the zone-boundary point k = (0.5, 0.5, −0.5) (one valley). Here k is in the reciprocal axes of the conventional cell. Valleys with a barrier of under 15 meV between them count as one. Where two bands cross, the interpolation can make the crossing look like a valley.", "The sums count the calculated bands' states within 1.2 eV of the band edges, with BoltzTraP2's limit on the Fermi function's argument (fd._FD_XMAX) set to 60. For the second set, our script finds the mean squared velocity at each energy in bins of 0.005 meV, on up to eight randomly shifted k-meshes.", "BoltzTraP2 interpolated the bands from 346 k-points that symmetry leaves distinct, and misses further points near the edges by about 1 meV. The crystal's lattice planes lie up to 9.1 Å apart, so each k-point near a band edge was put on a line of 12 across the zone, at right angles to those planes. As a check, the sums were repeated with lines of half as many, and with a Fourier series that is smoother from one line to the next, each time with other random shifts. That changes the given tables of Seebeck coefficients and conductivities by 2% or less, with a coefficient's size taken as at least 86 μV/K and at most 500. The values along an axis are null wherever it conducts under 2% as well as the best, since the fit's errors of a few meV can exceed the bands' own dispersion along it.", "The values without an axis are for grains of all orientations side by side. In so low a symmetry the axes are the conductivity's principal ones, which are found anew at each doping and temperature. It can conduct under 5% as well along the second and along the third as it does at best, so the coefficient there is of little use."]}, "run_times": {"this_property": ["r²SCAN+SOC single point with band energies, 5 runs (24 atoms, 36 k-points): from 25 s (bands at 6 k-points) to 61 s (bands at 47 k-points) on 16 vCPUs (AMD EPYC), summing to 3.6 min.", "Gaussian-process model of a hybrid's correction to the bands, 3 runs: 2 s each on 4 vCPUs (AMD EPYC), summing to 6 s.", "HSE06+SOC single point with band energies, 4 runs (24 atoms, 15 k-points, light settings): from 1.8 min (bands at 6 k-points) to 2.2 min (bands at 9 k-points) on 32 vCPUs (AMD EPYC), summing to 7.9 min.", "r²SCAN+SOC single point with band energies, 4 runs (24 atoms, 36 k-points, bands at 60 k-points): 83 s to 3.9 min each on 16 vCPUs (Intel Xeon), summing to 9.4 min.", "BoltzTraP2, band interpolation and Boltzmann transport, 3 runs (24 atoms, 30 bands): from 26 s (178 irreducible k-points) to 36 s (346 irreducible k-points) on 4 vCPUs (Intel Xeon), summing to 96 s.", "BoltzTraP2, band interpolation and search for valleys (24 atoms, 30 bands, 112 irreducible k-points): 2 s on 4 vCPUs (Intel Xeon).", "Together these used 7.8 vCPU-hours."]}}